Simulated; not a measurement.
{"film": "organosilicate glass (SiCOH) with two methyl groups to three Si", "gas": "HF", "method": "Plane-wave PAW DFT in VASP 6.6.1, at Γ, in fixed periodic cells with one neutral molecule or atom of the gas. The learned potential PET-MAD-S 1.6, with D3, proposed the sites and paths, and chose the optimiser's steps. Any structure here was then relaxed on r²SCAN+rVV10's own forces, with a cutoff of 400 eV and VASP's standard PAW datasets for most non-metals. Those settings also gave the vibrations, and leave multiple bonds such as N₂'s about 1% too long. Energies are single points at those structures, with more accurate datasets and a cutoff of 600 eV, in r²SCAN+rVV10, rev-vdW-DF2, PBE0-D3(BJ) and r²SCAN. The last lacks long-range dispersion, and any of them may prefer another site or path than the first's. Spin is assumed to be absent. Energies have no zero-point or thermal term, unless they say so.", "cells": "The film is modelled by 5 periodic cells, with no surface, which were chosen from 12 for a low energy and a wide gap. Each was built from chosen groups, with no dangling bond, by Wooten, Winer and Weaire's bond switching on our own rough springs, at a chosen 1.45 g/cm³, so its chemistry is assumed, and a deposited film has more defects. The learned potential PET-MAD-S 1.6 then relaxed each, with or without a brief anneal, and kept whichever of 50 or more local disturbances lowered it, and r²SCAN+rVV10 relaxed it to zero stress. This case tried 5 of them, with their atoms relaxed again in VASP.", "check_against_measurements": "This case has no verdict of its own. r²SCAN+rVV10's medians, with zero-point energy, were compared with measurements by marks that were set beforehand. For He, Ne, H₂, O₂, Ar and N₂ in plain, melt-quenched amorphous SiO₂ they're 0.07 eV from silica glass's heats of solution on average, and five bind too strongly. That passes the mark of 0.1 eV, but is 64% of their mean size, so it shows little more than that they're small. SiO₂ of ordinary density that was built by bond switching does the same.", "known_errors": "These are in r²SCAN+rVV10, with percentages of the values' mean size. A case's cells scatter by 0.12 eV (33%) on average, as a standard deviation, so a median of five is itself rough. In cells of 22 films, nearly all of light elements, eight k-points, relaxing at the final settings, or single points in a second code (our DFT code) each moved the value by at most 0.006 eV (under 2%) on average, as did eight copies of the cell with one molecule, in the learned potential. A harder search from another seed found a site more than 0.05 eV lower in 1 of 30 cells, by 0.38 eV (57% of that one).", "film_alone": {"atoms_in_a_cell": {"Si": 27, "C": 18, "O": 45, "H": 54}, "density_g_per_cm3": 1.61, "median_gap_at_Γ_eV": {"r²SCAN+rVV10": 6.12, "rev-vdW-DF2": 5.34, "PBE0-D3(BJ)": 7.88, "r²SCAN": 6.26}}, "definitions": "A cell's energy of solution is that of moving one molecule or atom from the vacuum to the lowest site found in that cell, and is negative where it binds. The gas has to stay whole, with no new covalent bond, though it may bind to a metal's ion, and H₂O, NH₃, HF and H₂ to any cation. The potential relaxed it from dozens of starts in each cell, and r²SCAN+rVV10 from the lowest few of those. A real film also has rare sites that cells so small lack, which could hold the first of a gas more tightly. The gas's vibrations are harmonic, with the film held. One whose force constant is negative or under 0.05 eV/Å² is listed as soft, and is raised to that wherever it's used. The film's strain energy is that of its atoms as they stand, with the gas taken away, minus the relaxed film's. Two of the film's atoms count as bonded up to 0.33 Å beyond their covalent radii's sum, but not a metal to a metal, Si or Ge, nor two cations that only share an edge. A bond is listed as broken or made only if their distance also changes by more than 0.5 Å.", "cells_with_a_value": 5, "free_gas_in_r²SCAN+rVV10": {"bonds_Å": [0.929], "wavenumbers_per_cm": [4100]}, "median_energy_of_solution_eV": {"r²SCAN+rVV10": -0.56, "rev-vdW-DF2": -0.52, "PBE0-D3(BJ)": -0.49, "r²SCAN": -0.45}, "methods_with_dispersion_agree": {"on_the_sign": true, "spread_eV": 0.07, "as_a_percent_of_r²SCAN+rVV10's": 13}, "r²SCAN+rVV10's_median_with_the_gas's_zero-point_energy_eV": -0.49, "by_cell": {"cell 1": {"energy_above_the_free_gas_eV": {"r²SCAN+rVV10": -0.54, "rev-vdW-DF2": -0.49, "PBE0-D3(BJ)": -0.46, "r²SCAN": -0.42}, "r²SCAN+rVV10": {"zero-point_energy_above_the_free_gas's_eV": 0.07, "gas's_wavenumbers_per_cm": [60, 80, 180, 660, 810, 3480], "gas's_bonds_Å": [0.955], "nearest_contacts_Å": "H···O 1.69, H···H 2.44, H···Si 2.66, F···H 2.66, H···Si 2.72, F···H 2.83", "gas's_Bader_charge": -0.05, "from_its_centre_to_the_untouched_film's_nearest_atom_Å": 2.61, "film's_largest_move_Å": "H 0.22", "film's_strain_energy_eV": 0.06, "film's_bonds_changed": "none", "gas's_atoms_from_its_centre_Å": "F -0.01 -0.05 -0.01; H 0.23 0.86 0.17", "film's_atoms_within_4_Å_of_that_centre": "O 0.39 2.47 0.67; H 1.15 -2.03 -1.35; H -0.70 1.99 -1.78; H -2.40 -1.29 -0.87; H 0.85 0.38 2.94; H -2.32 -0.24 2.07; H 1.60 -2.39 1.32; O 3.23 -0.14 0.08; O 2.29 0.71 -2.25; C -1.52 2.60 -1.38; Si -1.06 3.18 0.31; H -2.41 1.97 -1.36; Si 3.08 -0.51 -1.50; C 2.19 -2.10 -1.69; Si 1.45 2.54 1.92; C -3.00 -2.04 -0.34; H -3.19 -1.65 0.67; C 0.92 1.42 3.28; O -2.09 2.69 1.46; H 0.13 -1.32 -3.48; H -2.40 -2.95 -0.25; O 2.91 2.15 1.35"}}, "cell 2": {"energy_above_the_free_gas_eV": {"r²SCAN+rVV10": -0.56, "rev-vdW-DF2": -0.56, "PBE0-D3(BJ)": -0.49, "r²SCAN": -0.45}, "r²SCAN+rVV10": {"zero-point_energy_above_the_free_gas's_eV": 0.07, "gas's_wavenumbers_per_cm": [40, 100, 200, 720, 870, 3360], "gas's_bonds_Å": [0.961], "nearest_contacts_Å": "H···O 1.61, F···H 2.39, F···H 2.48, H···Si 2.65, H···H 2.70, H···H 2.73", "gas's_Bader_charge": -0.05, "from_its_centre_to_the_untouched_film's_nearest_atom_Å": 2.37, "film's_largest_move_Å": "H 0.59", "film's_strain_energy_eV": 0.06, "film's_bonds_changed": "none", "gas's_atoms_from_its_centre_Å": "F -0.01 -0.05 -0.01; H 0.23 0.88 0.11", "film's_atoms_within_4_Å_of_that_centre": "H -2.04 -0.79 1.03; H 1.63 -1.17 -1.50; O 0.81 2.36 0.38; H -1.97 1.72 1.44; H 2.52 0.25 1.75; H -2.10 2.25 -0.25; H 1.28 -2.54 1.27; C -1.93 2.59 0.78; Si 2.47 2.27 0.37; C 2.38 -0.89 -2.24; H -0.38 -0.61 -3.35; H -0.45 -2.20 -2.60; O 1.02 1.55 -2.91; C -2.97 -1.30 1.28; O 2.91 1.64 -1.05; Si -0.32 3.44 0.88; Si 2.46 0.93 -2.45; C 2.94 1.26 1.83; H -1.30 -3.45 -0.52; H 2.83 -2.56 0.42; C -0.89 -1.57 -3.39; H -3.67 -1.15 0.45; H -2.76 -2.37 1.35; H -1.95 -1.42 -3.14; C 2.26 -3.03 1.22"}}, "cell 3": {"energy_above_the_free_gas_eV": {"r²SCAN+rVV10": -0.53, "rev-vdW-DF2": -0.45, "PBE0-D3(BJ)": -0.44, "r²SCAN": -0.41}, "r²SCAN+rVV10": {"zero-point_energy_above_the_free_gas's_eV": 0.08, "gas's_wavenumbers_per_cm": [70, 110, 210, 760, 870, 3320], "gas's_bonds_Å": [0.962], "nearest_contacts_Å": "H···O 1.59, F···H 2.37, F···H 2.49, F···H 2.66, H···Si 2.70, H···H 2.72", "gas's_Bader_charge": -0.05, "from_its_centre_to_the_untouched_film's_nearest_atom_Å": 2.12, "film's_largest_move_Å": "H 0.86", "film's_strain_energy_eV": 0.08, "film's_bonds_changed": "none", "gas's_atoms_from_its_centre_Å": "F 0.03 0.04 -0.01; H -0.51 -0.72 0.22", "film's_atoms_within_4_Å_of_that_centre": "H -1.56 1.06 -1.44; O -1.52 -1.94 0.42; H -0.37 2.39 0.71; H 2.23 -1.42 -0.29; H 1.66 0.17 -2.26; H -0.45 -1.40 -2.42; H 2.01 -1.45 1.46; C 2.75 -1.35 0.67; O 2.60 1.47 1.05; C 0.33 3.16 1.03; H 0.64 -3.32 -0.04; C -2.56 1.21 -1.86; Si -2.18 -2.44 -1.03; Si 1.99 2.80 0.35; C -0.95 -2.37 -2.39; O 1.92 2.64 -1.28; Si -2.12 -2.28 1.95; Si 3.64 0.24 0.84; H -0.05 -1.95 3.19; C 1.91 -0.08 -3.30; H 0.34 3.16 2.12; H -0.18 -3.15 -2.29; O -2.84 -0.96 2.53; O -3.44 -1.46 -1.32; Si -3.81 0.12 -1.07; O -3.94 0.38 0.53; H -2.53 0.99 -2.93"}}, "cell 4": {"energy_above_the_free_gas_eV": {"r²SCAN+rVV10": -0.58, "rev-vdW-DF2": -0.52, "PBE0-D3(BJ)": -0.5, "r²SCAN": -0.47}, "r²SCAN+rVV10": {"zero-point_energy_above_the_free_gas's_eV": 0.07, "gas's_wavenumbers_per_cm": [60, 110, 210, 720, 860, 3350], "gas's_bonds_Å": [0.961], "nearest_contacts_Å": "H···O 1.62, F···H 2.33, F···H 2.54, F···H 2.59, H···H 2.59, H···Si 2.65", "gas's_Bader_charge": -0.05, "from_its_centre_to_the_untouched_film's_nearest_atom_Å": 1.47, "film's_largest_move_Å": "H 1.65", "film's_strain_energy_eV": 0.09, "film's_bonds_changed": "none", "gas's_atoms_from_its_centre_Å": "F -0.04 -0.03 -0.02; H 0.72 0.49 0.28", "film's_atoms_within_4_Å_of_that_centre": "H -0.13 -1.40 -1.89; O 2.03 1.38 0.64; H -2.26 -1.25 -0.07; H -0.37 1.60 -2.00; H -0.56 -2.40 1.23; H -0.07 0.77 2.74; H 1.71 0.22 -2.32; H 1.10 -0.55 2.86; O -2.21 1.54 1.70; C 0.94 0.51 3.08; C -3.12 -0.98 0.54; C 2.72 0.41 -1.95; Si 2.76 1.81 -0.77; C 0.01 -2.13 -2.70; H 3.08 -0.51 -1.47; Si -3.29 0.83 0.67; Si 2.24 1.52 2.28; O -3.13 1.49 -0.81; C -1.07 2.13 -2.66; H -3.01 -1.46 1.51; C -0.80 -3.43 1.52; O 1.97 3.09 -1.36; H 0.60 -1.67 -3.49; H -1.38 1.42 -3.43"}}, "cell 5": {"energy_above_the_free_gas_eV": {"r²SCAN+rVV10": -0.57, "rev-vdW-DF2": -0.54, "PBE0-D3(BJ)": -0.51, "r²SCAN": -0.46}, "r²SCAN+rVV10": {"zero-point_energy_above_the_free_gas's_eV": 0.07, "gas's_wavenumbers_per_cm": [50, 80, 170, 650, 710, 3580], "gas's_bonds_Å": [0.952], "nearest_contacts_Å": "H···O 1.72, F···H 2.57, F···H 2.62, H···O 2.68, H···O 2.74, H···Si 2.76", "gas's_Bader_charge": -0.04, "from_its_centre_to_the_untouched_film's_nearest_atom_Å": 2.59, "film's_largest_move_Å": "H 0.15", "film's_strain_energy_eV": 0.05, "film's_bonds_changed": "none", "gas's_atoms_from_its_centre_Å": "F 0.02 0.02 -0.04; H -0.44 -0.38 0.69", "film's_atoms_within_4_Å_of_that_centre": "H 1.64 -1.62 -1.19; O -1.28 -1.29 1.89; H -0.96 -0.63 -2.37; H -1.70 2.17 -0.86; O 1.01 -2.46 1.72; O -2.83 0.67 1.31; C 2.30 -2.41 -0.82; Si 2.46 -2.30 1.01; O 3.08 -0.90 1.50; Si -0.45 -2.63 2.33; Si -2.81 -0.74 2.08; C -1.90 -0.76 -2.93; H 0.24 2.20 -2.83; H -2.65 -0.10 -2.48; H 1.60 3.30 0.65; H -0.12 3.70 0.59; C -2.66 2.67 -0.68; H 0.45 3.47 -1.62; O 2.24 1.17 2.97"}}}, "run_times": ["r²SCAN+rVV10 relaxation and vibrations of the free gas, in VASP (2 atoms): 341 s on 16 vCPUs (Intel Xeon).", "single points in r²SCAN+rVV10, then rev-vdW-DF2, then r²SCAN, then PBE0-D3(BJ), in VASP, 16 runs (2 to 146 atoms): 238 to 2,418 s each on 16 vCPUs (AMD EPYC, Intel Xeon).", "r²SCAN+rVV10 relaxation of the film alone, in VASP, 8 runs (144 atoms): 234 to 1,049 s each on 16 vCPUs (AMD EPYC, Intel Xeon).", "the search for sites and paths with the learned potential PET-MAD-S 1.6, 5 runs (146 atoms): 5,093 to 10,464 s each on 16 vCPUs (AMD EPYC, Intel Xeon).", "r²SCAN+rVV10 relaxation of the gas at a site, in VASP, 20 runs (146 atoms): 216 to 686 s each on 16 vCPUs (AMD EPYC, Intel Xeon).", "r²SCAN+rVV10 search for the saddle at a top, in VASP, 75 runs (146 atoms): 342 to 3,239 s each on 16 vCPUs (AMD EPYC, Intel Xeon).", "r²SCAN+rVV10 relaxations from both sides of the highest top, in VASP, 8 runs (146 atoms): 698 to 1,634 s each on 16 vCPUs (AMD EPYC, Intel Xeon).", "single points in r²SCAN+rVV10, in VASP, 10 runs (144 atoms): 246 to 448 s each on 16 vCPUs (AMD EPYC, Intel Xeon).", "r²SCAN+rVV10 vibrations of the gas in the held film, in VASP, 10 runs (146 atoms): 675 to 1,580 s each on 16 vCPUs (AMD EPYC, Intel Xeon)."]}